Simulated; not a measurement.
{"formula": "C32H20B2F20P2", "space_group": "P-1", "property": "Bader charges", "method": {"name": "r²SCAN+rVV10, with Bader's analysis of the density", "program": "our DFT code", "known_error": "In our tests on over 100 crystals, our DFT code's and VASP's mean charges of an element differed by 0.01 e in the median, and by about 0.3 e at most, in perchlorates, where our DFT code's match a calculation with all the electrons."}, "notes": ["Sites are numbered by element in the order of the structure's list, and are given only where an element's atoms differ by 0.05 e or more.", "A Bader charge is not an oxidation state: in a salt it's usually smaller, and in an alloy it also counts how the atoms share the space.", "Our own script averages the atoms' charges, and gives any maximum of the density on a bond between two like atoms of a non-metal or metalloid to those atoms.", "The remaining notes are on the crystal's structure and ground state.", "In a crystal of molecules, the gap in r²SCAN+rVV10 was typically 35 to 45% narrower than by G₀W₀ in our tests."], "caution": "The crystal's structure or ground state is in some doubt; see the notes after the results.", "values": {"mean_charges_e": {"C": 0.25, "H": 0.04, "B": 1.43, "P": 0.87, "F": -0.67}, "charges_of_unlike_sites_e": {"C1": 0.55, "C2": 0.62, "C3": 0.52, "C4": -0.38, "C5": -0.4, "C6": 0.63, "C7": 0.0, "C8": -0.56, "C9": 0.56, "C10": 0.63, "C11": 0.66, "C12": -0.57, "C13": 0.55, "C14": 0.64, "C15": 0.63, "C16": 0.0, "H1": 0.02, "H2": 0.07, "H3": 0.07, "H4": 0.03, "H5": 0.02, "H6": 0.06, "H7": 0.06, "H8": 0.03, "H9": 0.03, "H10": 0.01}, "mean_basin_volumes_Å3": {"C": 8.8, "H": 6.1, "B": 4.4, "P": 13.2, "F": 15.0}}, "structure": {"cell": {"a": 9.456, "b": 9.448, "c": 10.242, "alpha": 67.7, "beta": 84.52, "gamma": 67}, "sites": [["C", "2i", 0.0448, 0.387, 0.2908], ["C", "2i", 0.0747, 0.49, 0.1628], ["C", "2i", 0.1252, 0.9824, 0.7776], ["C", "2i", 0.1367, 0.2199, 0.3572], ["C", "2i", 0.1538, 0.0828, 0.6463], ["C", "2i", 0.1812, 0.9621, 0.9061], ["C", "2i", 0.2167, 0.6561, 0.3449], ["C", "2i", 0.2344, 0.8076, 0.3506], ["C", "2i", 0.2442, 0.1657, 0.6559], ["C", "2i", 0.2084, 0.4292, 0.0991], ["C", "2i", 0.2713, 0.0464, 0.9089], ["C", "2i", 0.2721, 0.699, 0.6461], ["C", "2i", 0.2732, 0.168, 0.2922], ["C", "2i", 0.3023, 0.1498, 0.7823], ["C", "2i", 0.3101, 0.2672, 0.1659], ["C", "2i", 0.4242, 0.7171, 0.6538], ["H", "2i", 0.0967, 0.6775, 0.3284], ["H", "2i", 0.1943, 0.9127, 0.2512], ["H", "2i", 0.2149, 0.6896, 0.7442], ["H", "2i", 0.264, 0.5473, 0.4412], ["H", "2i", 0.279, 0.6269, 0.2572], ["H", "2i", 0.2944, 0.5843, 0.6309], ["H", "2i", 0.3558, 0.7807, 0.3674], ["H", "2i", 0.4083, 0.8341, 0.6617], ["H", "2i", 0.4905, 0.7082, 0.5623], ["H", "2i", 0.4932, 0.6166, 0.7476], ["B", "2i", 0.0904, 0.0976, 0.498], ["P", "2i", 0.1378, 0.8663, 0.498], ["F", "2i", -0.0216, 0.648, 0.1027], ["F", "2i", 0.0377, 0.896, 0.7849], ["F", "2i", 0.0773, 0.5399, 0.6456], ["F", "2i", 0.1482, 0.8633, 0.0272], ["F", "2i", 0.2815, 0.2687, 0.5395], ["F", "2i", 0.2419, 0.5265, 0.9778], ["F", "2i", 0.3256, 0.0287, 1.0315], ["F", "2i", 0.3868, 0.2345, 0.7824], ["F", "2i", 0.3822, 0.016, 0.3562], ["F", "2i", 0.4435, 0.211, 0.1095]], "relaxed_in": "r²SCAN+rVV10", "starting_structure": "a measured one from the Crystallography Open Database"}, "ground_state": {"method": "r²SCAN+rVV10", "program": "our DFT code", "energy_above_hull_meV_per_atom": 445, "magnetic_order": "none"}, "notes_on_the_results": {"notes": ["The basins leave out 5% of the cell, where the density is under 0.001 electrons per bohr³.", "The remaining notes are on the crystal's structure and ground state.", "The crystal's relaxation moved far from the starting structure.", "Its volume ends 7% smaller than in the measured structure from which it began. The calculation leaves out thermal and zero-point expansion."]}, "run_times": {"this_property": ["Our DFT code, r²SCAN+rVV10 single point with Bader charges (76 atoms, 60 k-points): 1.7 min on 16 vCPUs (Intel Xeon)."]}}